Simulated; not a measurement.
{"formula": "BaCl2·H2O", "space_group": "Pnma", "property": "refractive index and optical absorption", "method": {"name": "r²SCAN by independent particles, moved to HSE06's gap, without excitons, local fields, phonons or spin–orbit coupling", "program": "dft", "known_error": "In our tests on 54 crystals with direct gaps over 1.2 eV, it missed the refractive index measured below the gap by 3% on average, while Abbe numbers were about a quarter too high, and absorption near the edge was often only half the measured."}, "notes": ["The onsets share the error of HSE06's gap. In our tests on 19 crystals other than halides to which it gave over 6 eV, HSE06 missed the measured gap, mostly an edge of absorption, by 0.65 eV on average, and was usually too narrow.", "The remaining notes are on the crystal's structure and ground state.", "The gap in r²SCAN is typically 20 to 30% too narrow, by our tests."], "structure": {"cell": {"a": 11, "b": 4.515, "c": 9.124}, "sites": [["Ba", "4c", 0.1916, 0.25, 0.1013], ["O", "4c", 0.1535, 0.25, 0.5912], ["H", "4c", 0.0824, 0.25, 0.6551], ["H", "4c", 0.1185, 0.25, 0.494], ["Cl", "4c", 0.3783, 0.25, 0.8297], ["Cl", "4c", 0.3967, 0.25, 0.377]], "relaxed_in": "r²SCAN", "starting_structure": "a calculated one from the Materials Project"}, "values": {"refractive_index_at_long_wavelengths": 1.69, "electronic_permittivity": 2.84, "refractive_index_at_589_nm": 1.71, "birefringence_at_long_wavelengths": 0.003, "birefringence_at_589_nm": 0.002, "abbe_number": 48, "onset_of_direct_absorption_at_1_per_μm_eV": 6.69, "onset_above_band_gap_eV": 0.08, "onset_of_direct_absorption_at_10_per_μm_eV": 7.32, "direct_absorption_at_589_nm_per_μm": 0, "efficiency_of_an_ideal_solar_cell_0.5_μm_thick_by_direct_absorption_percent": 0.0}, "ground_state": {"method": "r²SCAN", "program": "dft", "energy_above_hull_meV_per_atom": 1, "magnetic_order": "none"}, "notes_on_the_results": {"notes": ["Every transition is moved up by 0.70 eV, which makes the least direct gap 6.61 eV, as in HSE06. That is also its band gap.", "The transition across r²SCAN's least direct gap, at Γ, is allowed: its Kane energy 2|p|²/m is 2.48 eV, as a mean over polarisations (7.4 along a, 0.00 along b and 0.00 along c). Another strong transition lies only 0.10 eV higher, and isn't counted.", "Some polarisation reaches 1 per μm at 6.63 eV, and at 6.89 eV all of them do, a spread of 0.26 eV. By axis, it is first reached at 6.63 eV along a, 6.72 eV along b and 6.89 eV along c.", "Up to 14 eV, the mean ε₂, smoothed, has peaks of 5.5 at 8.6 eV and 2.9 at 11.9 eV."]}, "run_times": {"this_property": ["HSE06 single point with band energies (24 atoms, 12 k-points, bands at 5 k-points): 26 s on 16 vCPUs (AMD EPYC).", "r²SCAN single point with independent-particle optics, 2 runs (24 atoms, 40 k-points): 31 s (1 k-point for the optics, 78 empty bands) and 23 min (115 empty bands) on 4 vCPUs.", "Together these used 1.7 vCPU-hours."]}}